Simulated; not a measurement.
{"formula": "C8H9NO6", "space_group": "Pc", "property": "refractive index and optical absorption", "method": {"name": "r²SCAN+rVV10 by independent particles, moved to HSE06's gap, without excitons, local fields, phonons or spin–orbit coupling", "program": "dft", "known_error": "In our tests on three crystals of molecules or rare-gas atoms the refractive index was 6 to 9% too high, partly because their relaxed cells are denser than the measured ones."}, "notes": ["Local fields, which are strong in a molecule or a molecular ion, would lower the index most along its bonds, and can halve the birefringence, though they hardly changed a carbonate's.", "The onsets rest on HSE06's gap, which is too narrow in such crystals, and leave out excitons, which lower a real edge and so take back much of that error, or reverse it. In our two tests, that gap lay 0.3 and 0.4 eV above the measured edge of absorption.", "Coordinates of k are in the reciprocal axes of the conventional cell.", "The remaining notes are on the crystal's structure and ground state.", "In a crystal of molecules, the gap in r²SCAN+rVV10 was typically 35 to 45% narrower than by G₀W₀ in our tests."], "structure": {"cell": {"a": 3.882, "b": 13.105, "c": 8.56, "beta": 102.37}, "sites": [["C", "2a", 0, 0.0522, 0], ["C", "2a", 0.0181, 0.2571, 0.3538], ["C", "2a", 0.0534, 0.1239, 0.867], ["C", "2a", 0.1256, 0.4344, 0.4269], ["C", "2a", 0.1604, 0.2325, 0.9269], ["C", "2a", 0.263, 0.2306, 0.4877], ["C", "2a", 0.3661, 0.4023, 0.5594], ["C", "2a", 0.9469, 0.361, 0.3192], ["H", "2a", 0.0767, 0.4847, 0.9059], ["H", "2a", 0.2881, 0.0935, 0.8298], ["H", "2a", 0.331, 0.1523, 0.5183], ["H", "2a", 0.3479, 0.1296, 0.1333], ["H", "2a", 0.514, 0.4548, 0.6456], ["H", "2a", 0.6261, 0.2814, 0.6851], ["H", "2a", 0.5928, 0.3313, 0.1269], ["H", "2a", 0.7908, 0.0778, 0.6563], ["H", "2a", 0.8858, 0.1979, 0.2759], ["O", "2a", 0.0146, 0.307, 0.8537], ["O", "2a", 0.2098, 0.065, 0.1416], ["O", "2a", 0.4132, 0.2341, 0.0517], ["O", "2a", 0.7197, 0.3915, 0.1907], ["O", "2a", 0.7608, 0.126, 0.7406], ["O", "2a", 0.7824, 0.0165, 0.4769], ["N", "2a", 0.4332, 0.3024, 0.587]], "relaxed_in": "r²SCAN+rVV10", "starting_structure": "a measured one from the Crystallography Open Database"}, "values": {"refractive_index_at_long_wavelengths": 1.68, "electronic_permittivity": 2.81, "refractive_index_at_589_nm": 1.7, "refractive_index_at_589_nm_by_polarisation": {"at 34° from a": 1.49, "along b": 1.75, "at 46° from c": 1.86}, "birefringence_at_long_wavelengths": 0.339, "birefringence_at_589_nm": 0.368, "abbe_number": 35, "onset_of_direct_absorption_at_1_per_μm_eV": 5.37, "onset_above_band_gap_eV": 0.27, "onset_of_direct_absorption_at_10_per_μm_eV": 5.56, "direct_absorption_at_589_nm_per_μm": 0, "efficiency_of_an_ideal_solar_cell_0.5_μm_thick_by_direct_absorption_percent": 0.0}, "ground_state": {"method": "r²SCAN+rVV10", "program": "dft", "energy_above_hull_meV_per_atom": 175, "magnetic_order": "none"}, "notes_on_the_results": {"notes": ["Every transition is moved up by 1.16 eV, which makes the least direct gap 5.21 eV, as in HSE06. The band gap in HSE06 is 5.10 eV, and without phonons nothing is absorbed between the two.", "The transition across r²SCAN+rVV10's least direct gap, at the zone-boundary point k = (0.5, 0, 0), is weak: its Kane energy 2|p|²/m is 0.02 eV, as a mean over polarisations. The first transition at that point whose mean Kane energy is 1 eV or more lies 1.65 eV higher.", "Some polarisation reaches 1 per μm at 5.35 eV, and at 5.66 eV all of them do, a spread of 0.31 eV. The first polarisation lies at 44° from c and the last at 27° from a, 85° apart.", "Up to 12 eV, the mean ε₂, smoothed by 0.1 eV, has peaks of 3.6 at 5.9 eV, 3.4 at 6.3 eV, 3.6 at 8.4 eV and 1.2 at 9.8 eV.", "The remaining notes are on the crystal's structure and ground state.", "Its volume ends 6% smaller than in the measured structure from which it began. The calculation leaves out thermal and zero-point expansion."]}, "run_times": {"this_property": ["HSE06 single point with band energies (48 atoms, 20 k-points, bands at 7 k-points): 76 s on 16 vCPUs (Intel Xeon).", "r²SCAN+rVV10 single point with independent-particle optics (48 atoms, 48 k-points, 24-point k-mesh for the optics, 191 bands, k·p interpolation between the k-points): 53 s on 16 vCPUs (Intel Xeon).", "r²SCAN+rVV10 single point with independent-particle optics (48 atoms, 48 k-points, 1 k-point for the optics, 70 empty bands): 32 s on 16 vCPUs (Intel Xeon).", "Together these used 43 vCPU-minutes."]}}